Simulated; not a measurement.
{"formula": "Cu7Ag", "space_group": "Cmmm", "property": "plasma frequency and Fermi velocity", "method": {"name": "r²SCAN", "program": "The DFT code and BoltzTraP2 26.3.1", "known_error": "In our tests on 28 metals, its plasma frequencies missed the measured ones by 13% in the median and were mostly too high, most of all in the magnets Fe and FeSn, at 1.7 and 2.6 times the measured."}, "notes": ["BoltzTraP2 interpolated the bands from 2480 irreducible k-points. The sums over the Fermi surface are at 300 K, without spin–orbit coupling. The plasma frequency is Drude's, unscreened. All electrons are taken to have one mean free path λ, which isn't calculated. Correlations that make electrons heavier are left out."], "structure": {"cell": {"a": 5.258, "b": 14.153, "c": 2.625}, "sites": [["Cu", "2a", 0, 0, 0], ["Cu", "4i", 0, 0.254, 0], ["Cu", "8q", 0.2368, 0.1312, 0.5], ["Ag", "2b", 0.5, 0, 0]], "relaxed_in": "r²SCAN", "starting_structure": "a calculated one from the Open Quantum Materials Database"}, "values": {"plasma_frequency_eV": 8.57, "rms_fermi_velocity_1e5_m_per_s": 11.0, "resistivity_times_mean_free_path_1e-16_ohm_m2": 7.53, "lowest_plasma_frequency_eV": 8.35, "highest_plasma_frequency_eV": 8.88, "resistivity_times_mean_free_path_along_best_axis_1e-16_ohm_m2": 6.79, "resistivity_times_mean_free_path_along_worst_axis_1e-16_ohm_m2": 8.11}, "ground_state": {"method": "r²SCAN", "program": "dft", "energy_above_hull_meV_per_atom": 57, "magnetic_order": "none"}, "notes_on_the_results": {"notes": ["The plasma frequency is 8.88 eV along c, 8.45 along a and 8.35 along b, with a root mean square of 8.57. On their own k-mesh, these sums have 0.29 states per eV and atom at the Fermi level.", "The resistivity times λ is 6.79 × 10⁻¹⁶ Ω m² along c, 7.83 along a and 8.11 along b, with a harmonic mean of 7.53.", "The remaining notes are on the crystal's structure and ground state.", "Another structure of this formula, one from OQMD in space group Pmmm, lies 6 meV per atom below the crystal."]}, "run_times": {"this_property": ["r²SCAN single point with band energies (8 atoms, 440 k-points, bands at 140 k-points): 19 s on 4 vCPUs (AMD EPYC).", "r²SCAN single point with band energies, 8 runs (8 atoms, 440 k-points): from 11 s (bands at 360 k-points) to 16 s (bands at 826 k-points) on 16 vCPUs (AMD EPYC), summing to 1.9 min.", "BoltzTraP2, band interpolation and Boltzmann transport, 4 runs (8 atoms, 8 bands): from 19 s (903 irreducible k-points) to 46 s (2,480 irreducible k-points) on 4 vCPUs (AMD EPYC), summing to 1.8 min.", "Together these used 39 vCPU-minutes."]}}